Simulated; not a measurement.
{"formula": "SnV2WO8", "space_group": "Cmmm", "property": "lattice thermal conductivity", "of": {"temperature_K": 300}, "method": {"name": "harmonic phonons by finite displacements in r²SCAN+U", "program": "Our DFT code for the forces and phonopy 4.13 for the interpolation, with our own scripts for the force constants and sums", "known_error": "In our tests of r²SCAN, 11 of 136 crystals with a measured structure had an imaginary mode, and in 7 crystals whose lowest mode was at 20i to 73i cm⁻¹, VASP's lay within 9 cm⁻¹ of it."}, "notes": ["Wavevectors q are in the reciprocal axes of the conventional cell.", "The values leave out spin–orbit coupling.", "The remaining notes are on the crystal's structure and ground state.", "In our tests on oxides, the gap in r²SCAN with a U missed measured ones by 0.5 eV on average, and was about as often too wide as too narrow.", "r²SCAN+U can choose the wrong magnetic order, or give one to a crystal that really has none."], "caution": "Some of these results are doubtful; see the notes after them.", "values": {"conductivity_W_per_m_K": null}, "structure": {"cell": {"a": 6.482, "b": 6.604, "c": 6.205}, "sites": [["Sn", "2a", 0, 0, 0], ["V", "4l", 0, 0.5, 0.2509], ["W", "2d", 0, 0, 0.5], ["O", "4g", 0.3065, 0, 0], ["O", "4h", 0.2931, 0, 0.5], ["O", "8n", 0, 0.197, 0.269]], "relaxed_in": "r²SCAN+U (U = 1 eV on V and 3 eV on W)", "starting_structure": "a calculated one from the Alexandria database"}, "ground_state": {"method": "r²SCAN+U", "program": "our DFT code", "energy_above_hull_meV_per_atom": 63, "magnetic_order": "antiferromagnetic"}, "notes_on_the_results": {"notes": ["No conductivity was calculated, since the Boltzmann equation needs every phonon to be real.", "There are imaginary modes at 6 of the 6 wavevectors that were calculated. The lowest calculated mode is 636i cm⁻¹ at q = (0, 0, 1/2). It has 84% of its kinetic energy on O and 11% on V. O moves furthest. So the crystal, as calculated, would distort at 0 K. But the noise in the force constants is put at 0.14 eV/Å², far above the usual. With a Hubbard U that can mean that the slightest shifts rearrange the electrons, so that the forces aren't proportional to them. The size of that frequency then means little.", "With a Hubbard U, so large an imaginary mode, beside unusually noisy force constants, probably means that the electrons' calculated state is itself unstable, or nearly so, to an order of charges or orbitals that its cell or symmetry leaves out. It then doesn't show that the real crystal distorts. So none of its frequencies counts as a value."]}, "run_times": {"this_property": ["Our DFT code, r²SCAN+U single point, 55 runs (spin-polarised): from 33 s (24 atoms, 256 k-points) to 8.0 min (48 atoms, 128 k-points) on 16 vCPUs, summing to 4.1 h.", "Our DFT code, PBEsol+U single point, 4 runs (24 atoms, spin-polarised): from 10 s (3×3×3 k-mesh, light settings) to 18 s (36 k-points) on 4 vCPUs (AMD EPYC), summing to 55 s.", "Our DFT code, PBEsol+U single point, 2 runs (24 atoms, spin-polarised): 15 s (150 k-points) and 16 s (192 k-points) on 16 vCPUs (AMD EPYC).", "Our DFT code, PBEsol+U search for the lowest filling of the orbitals, 2 runs (24 atoms, 3×3×3 k-mesh, spin-polarised, light settings): 14 to 74 s each on 4 vCPUs (AMD EPYC).", "Our DFT code, PBEsol+U relaxation (24 atoms, 96 k-points, spin-polarised, 6 steps): 26 s on 16 vCPUs (AMD EPYC).", "Our DFT code, PBEsol+U single point with band energies, 2 runs (24 atoms, 150 k-points, spin-polarised): 18 s (bands at 16 k-points) and 31 s (bands at 110 k-points) on 16 vCPUs (AMD EPYC).", "Our DFT code, PBEsol+U DFPT permittivity and Born charges with their ground state (24 atoms, 150 k-points, further k-points of its own for the field's response, spin-polarised): 7.7 min on 16 vCPUs (AMD EPYC).", "phonopy, phonon spectrum and thermal properties from given force constants (12 atoms): 3 s on 4 vCPUs (AMD EPYC).", "phonopy, phonon density of states from given force constants (12 atoms): 2 s on 4 vCPUs (AMD EPYC).", "Together these used 69 vCPU-hours."]}}